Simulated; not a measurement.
{"formula": "Ba2MnInS5", "space_group": "Cmc2_1", "property": "effective masses", "method": {"name": "r²SCAN+rVV10 without spin–orbit coupling or phonons, as the bare bands' conductivity masses, averaged over each edge's carriers at 300 K", "program": "The DFT code and BoltzTraP2 26.3.1", "known_error": "We have no test on magnets or on bands as narrow as its holes', whose masses depend strongly on the functional, and whose real carriers often hop as small polarons."}, "notes": ["A carrier's mass is the harmonic mean over directions.", "The distance to the next band is the least at one k-point, among the states within 0.1 eV of the edge.", "The masses are averaged over magnetic domains.", "Spin–orbit coupling on its heavy atoms can change the masses markedly.", "The moments are held in their order, which a real crystal may have lost at 300 K. Another order, even of nearly the same energy, can halve or double a heavy mass.", "The remaining notes are on the crystal's structure and ground state.", "Without a U, the gap in r²SCAN+rVV10 of a compound with moments on an open d shell can be several times too narrow.", "r²SCAN+rVV10 can choose the wrong magnetic order, or give one to a crystal that really has none."], "caution": "Some of these results are doubtful; see the notes after them.", "structure": {"cell": {"a": 4.128, "b": 17.627, "c": 12.388}, "sites": [["Ba", "4a", 0, 0.1237, 0], ["Ba", "4a", 0, 0.1251, 0.3666], ["Mn", "4a", 0, 0.4375, 0.2475], ["In", "4a", 0, 0.2061, 0.6683], ["S", "4a", 0, 0.039, 0.6703], ["S", "4a", 0, 0.3063, 0.036], ["S", "4a", 0, 0.3115, 0.3165], ["S", "4a", 0, 0.3466, 0.6825], ["S", "4a", 0, 0.4953, 0.4066]], "relaxed_in": "r²SCAN+rVV10", "starting_structure": "a calculated one from the Alexandria database"}, "values": {"electron_mass_mₑ": 2.4, "electron_masses_by_direction_mₑ": {"along c": 1.5, "along a": 2.5, "along b": 5.4}, "electron_density_of_states_mass_mₑ": 3.1, "effective_density_of_conduction_states_at_300_K_per_cm3": 1.4e+20, "distance_to_the_next_conduction_band_of_its_spin_eV": 0.13, "hole_mass_mₑ": 5.2, "hole_masses_by_direction_mₑ": {"along a": 2.1, "along b": 13, "along c": 38}, "hole_density_of_states_mass_mₑ": 8.3, "effective_density_of_valence_states_at_300_K_per_cm3": 6e+20, "distance_to_the_next_valence_band_of_its_spin_eV": 0.0}, "ground_state": {"method": "r²SCAN+rVV10", "program": "dft", "energy_above_hull_meV_per_atom": 83, "magnetic_order": "antiferromagnetic"}, "notes_on_the_results": {"notes": ["The gap of these bands, 0.31 eV, is well under HSE06's, 0.95, but HSE06 can overstate the gaps of such compounds, so either may be the nearer.", "The real crystal may be a metal, without these band edges.", "The magnetic cell is twice as large as the crystal's primitive cell. That folds the bands, so the next band can be the same one, brought from another wavevector."]}, "run_times": {"this_property": ["r²SCAN+rVV10 single point with band energies, 6 runs (36 atoms, 48 k-points, spin-polarised): from 46 s (bands at 1 k-point) to 7.4 min (bands at 320 k-points) on 16 vCPUs (AMD EPYC), summing to 27 min.", "BoltzTraP2, band interpolation and Boltzmann transport (36 atoms, 12 bands, 415 irreducible k-points): 3 s on 4 vCPUs (AMD EPYC).", "Together these used 7.2 vCPU-hours."]}}